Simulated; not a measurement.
{"film": "amorphous Ga–Zn oxide (Ga:Zn = 1:1)", "defect": "one N in place of an O", "series": "N atoms in place of O in amorphous Ga–Zn oxide (Ga:Zn = 1:1), from site to site", "method": "Plane-wave PAW DFT in our DFT code, at the one k-point (¼, ¼, ¼) and at the film's own fixed lattice. r²SCAN found the structures, with the middle of a smooth cutoff at 330 eV in the searches and then at 540 eV. HSE06, DD-PBE0 and HISS are single points at those structures, at 510 eV. DD-PBE0 has 1/ε∞ = 0.306 of exact exchange, by the film's calculated ε∞, and HISS is a double range-separated hybrid. An even number of electrons was relaxed without spin, and then tested for a lower magnetic state in r²SCAN, but not in the hybrids. \"HSE06, relaxed\" is no single point, but has each structure converged again in HSE06. At each charge DFT relaxed starting structures about the site. Where a first round of those gave a form of the wanted sort, with an even number of electrons, a learned potential proposed more. The lowest form of that sort was taken, which needn't be the lowest in the cell. Where hops were searched, it then settled, step by step, into any lower minimum that it reaches with its charge kept, either over less than 0.2 eV or, if that minimum is no hop away, by a way no higher than its lowest hop. The film wasn't annealed about it. At −1 it's the ion N³⁻ at the chosen O's site, or within 2.5 Å of it. At 0 that N has one hole, and at +1 it's bonded to a neighbouring O, wherever the two then lie. A lone N with two holes, or one that is bonded to several O, wasn't searched. A single hole counts as trapped if two atoms have at least 0.45 of its spin in r²SCAN, by Hirshfeld's moments. r²SCAN tends to spread a hole, and to distort the film too little about it. It may find none where a hybrid would, and the hybrids' single points may bind one too weakly. That, or a missed form, would make the correlation energy U too low. A formation energy has the Fermi level at the same method's conduction edge, counts N from ½N₂ and O from ½O₂ at rest, and has Kumagai and Oba's correction for a charge's images. A level (q/q′) is the Fermi level at which those charges' lowest forms tie. Unless they say otherwise, levels are counted from the same method's conduction edge in the perfect cell, with its atoms at rest, so a positive one is in the band. The valence edge is that cell's highest filled level, and a level under it means that the holes would rather be in the band. Two charges' forms may lie at different places, and what is calculated from both then includes the energy of that move. The edges are from a 2×2×2 mesh through Γ. Electrons that spread over more than a quarter of the atoms are the band's, and give no value. Atoms' charges and spins, lengths and harmonic wavenumbers are r²SCAN's, the last with all but the defect's own atoms held. A free energy adds the ideal gases, those atoms' modes and an O₂'s spin states, less the chosen O's three modes for each O of the film that those atoms include or replace, and no other change in the film's vibrations or edges. To see whether the glass itself had relaxed, each of r²SCAN's forms was undone and relaxed, which can miss a gain. A form one hop away wasn't, and may include one. It's the end of a hop that was recorded, and others may end lower. In, Ga and Zn count as bonded to O, F or N within 2.65, 2.35 and 2.5 Å, and to Cl within 0.35 more. Two anions are bonded within 2.1 Å, or 2.3 with Cl. A metal's count of O leaves out an added O₂. Its bond to O is broken or made if it passes that length by 0.15 Å on both sides. Coordinates are in Å from the middle of the defect's anions, or from the O that has most of a lone hole, as are a form's distances to the chosen site and to other forms. The film's change leaves out any atom that is added or taken out, with its bonds.", "film's_making": "The film is modelled by 8 cubic, periodic and stoichiometric cells of 162 atoms, with no surface and no hydrogen of their own. A learned potential cooled each from a melt, at 10 K/ps from 1,900 to 700 K, at no pressure. r²SCAN relaxed the cells to zero pressure, though a cube keeps a shear stress of about 1 GPa, and aged them: it put a vacancy (neutral, and +2) or a proton at each O, or a hydride beside each metal atom, relaxed, undid that and relaxed again, and kept any form that was over 0.04 eV lower with no O–O or metal–metal bond. A wider search can still find lower ones. A sputtered or ALD film isn't made so, and its structure may differ.", "known_errors": "At 30 sites of ten such defects in three compositions, r²SCAN's search was repeated with up to twice the starts and other random shakes. Of their 55 forms, 51 kept their energy within 0.05 eV. The other four differed by 0.3 to 0.5 eV (20 to 35% of r²SCAN's mean gap), two each way, so a search can miss a lower form. In cells four times as large, relaxed again in r²SCAN at the lower cutoff and with no new search, 55 formation energies moved by 0.13 eV, and 39 levels by 0.12 (root mean squares; both about 9% of that gap). Those of charged added O, of two holes and of two trapped electrons moved by up to 0.5. At the same structures, 16 r²SCAN levels differed in VASP by 0.04 eV, and 47 formation energies by 0.08 (root mean squares; 3 and 6% of that gap). From each method's conduction edge, 27 two-electron levels of added O, and of N, F or Cl in an O's place, lay on average 0.60 eV higher in r²SCAN than in the RPA with G₀W₀'s edge, and 0.42 higher in HSE06 (20 and 14% of G₀W₀'s gap). DD-PBE0's and HISS's differed from the RPA's by 2 and 4% of it (root mean squares).", "lab_check": "No energy or level of this defect in an amorphous film was compared with a measurement, so those and their trends with composition are unchecked. In crystals, the enthalpies of making Zn₃N₂, GaN and InN from their metals' oxides and N₂, with O₂ given off, were compared with measured ones, at 298 K and with r²SCAN's harmonic modes. HSE06's were 8% too low (0.39 eV for each N; a root mean square), which misses our bar of 0.2 eV, DD-PBE0's 8%, r²SCAN's 6% and HISS's 3%. HSE06's changes between metals were off by 22% of the measured changes, within our bar of 50%. In crystalline ZnO, the (0/−1) level's depth under the conduction edge was compared with a measured optical threshold. HSE06's was 45% too shallow (0.95 eV), which misses our bar of 0.3 eV, r²SCAN's 72%, DD-PBE0's 30% and HISS's 27%, though a threshold can overstate a level's depth. There HSE06 puts most of the neutral form's hole on N, as is observed. The level's change between oxides is unchecked. HSE06's gap of amorphous InGaZnO₄ is 21% under measured ones, and DD-PBE0's and HISS's are 8 to 9% over.", "cell": {"atoms": "Ga36 Zn36 O90", "side_Å": 12.69, "film's_density_g/cm³": 5.17}, "site": "cell 7, site 116 (Ga2Zn), an O that was chosen at random, apart from its cell's others", "that_O_in_the_perfect_film": {"its_metals_(and_how_many_O_each_has)": "Ga at 1.83 Å (5 O), Ga at 1.84 Å (4 O), Zn at 1.98 Å (4 O)", "Bader_charge_e": -1.32, "electron's_potential_energy_over_the_mean_at_O_eV": -0.26, "atoms_within_3.5_Å_of_it_xyz": "O 0.00 0.00 0.00; Ga 0.91 -0.05 1.59; Ga -1.34 1.22 -0.34; Zn 0.27 -1.27 -1.50; O -0.39 0.86 2.80; O 1.02 0.00 -2.78; O -1.48 1.45 -2.16; O -1.16 2.74 0.71; O -3.03 0.60 0.19; O 0.47 -1.56 2.63; O -1.57 -2.11 -1.71; O 2.13 1.27 2.03; O 2.79 -1.19 1.27; O 1.83 -2.45 -1.31"}, "cell's_gap_eV": {"r²SCAN": 1.85, "HSE06": 3.09, "DD-PBE0": 4.35, "HISS": 3.98, "HSE06, relaxed": 3.12}, "calculated_static_permittivity_in_the_correction": 10.8, "charges": [{"charge": "+1", "starting_structures": "33, of which 1 shared their charge with a band, or had no bond to hold it", "it_is": "N bonded to an O", "bonds": ["O–N at 1.545 Å"], "its_anions": [{"atom": "O", "its_metals_(and_how_many_O_each_has)": "Ga at 1.92 Å (4 O), Zn at 2.12 Å (4 O)", "Bader_charge_e": -0.84}, {"atom": "N", "its_metals_(and_how_many_O_each_has)": "Ga at 1.92 Å (3 O), Ga at 1.94 Å (4 O), Zn at 1.99 Å (4 O)", "Bader_charge_e": -0.96}], "from_the_chosen_site_Å": 1.18, "film's_change": {"furthest_move": "O by 1.13 Å", "move_over_0.5_Å": "2 O and 2 Ga", "bonds_broken": "2 Ga–O", "bonds_made": "2 Ga–O"}, "atoms_within_3.5_Å_xyz": "O 0.39 0.08 -0.66; N -0.39 -0.08 0.66; Zn -0.43 -1.84 -0.27; Ga -1.92 1.07 0.68; Ga -0.47 1.19 -1.97; Ga 0.49 -0.27 2.38; O -2.11 1.36 -1.13; O 1.28 -2.78 -0.37; O -2.27 -2.38 -0.71; O 0.40 2.79 -1.91; O 2.28 -1.41 2.20", "its_own_atoms'_wavenumbers_cm⁻¹": [786, 698, 479, 471, 306, 219], "highest_filled_Kohn–Sham_level,_where_it's_over_the_valence_edge_and_lies_at_the_defect,_from_the_conduction_edge_eV": {"HSE06, relaxed": -2.87}, "formation_energy_eV": {"r²SCAN": 6.81, "HSE06": 7.12, "DD-PBE0": 7.78, "HISS": 7.96, "HSE06, relaxed": 7.1}, "of_which_the_images'_correction_in_r²SCAN_eV": 0.1, "to_add_for_a_free_energy_eV": {"against": "1 bar of N₂ and 0.2 bar of O₂"}}, {"charge": "0", "starting_structures": "8, of which 1 shared their charge with a band, or had no bond to hold it and 4 spread the hole over many atoms", "its_anions": [{"atom": "N", "its_metals_(and_how_many_O_each_has)": "Ga at 1.88 Å (4 O), Ga at 1.90 Å (3 O), Zn at 1.96 Å (3 O)", "Bader_charge_e": -1.15, "spin": 0.8}], "atoms_with_at_least_0.1_of_the_hole's_spin": [{"atom": "N", "its_metals_(and_how_many_O_each_has)": "Ga at 1.88 Å (4 O), Ga at 1.90 Å (3 O), Zn at 1.96 Å (3 O)", "Bader_charge_e": -1.15, "spin": 0.8, "is_the_defect's_own_atom": true}], "from_the_chosen_site_Å": 0.04, "film's_change": {"furthest_move": "O by 0.06 Å"}, "atoms_within_3.5_Å_xyz": "N 0.00 0.00 0.00; Ga 0.94 -0.03 1.63; Ga -1.37 1.28 -0.33; Zn 0.26 -1.27 -1.47; O 1.00 0.02 -2.76; O -0.36 0.90 2.85; O -1.51 1.54 -2.15; O 0.48 -1.53 2.67; O -3.04 0.63 0.19; O -1.22 2.79 0.75; O -1.59 -2.13 -1.71; O 2.16 1.30 2.08; O 2.81 -1.18 1.30; O 1.84 -2.44 -1.31", "formation_energy_eV": {"r²SCAN": 4.43, "HSE06": 4.53, "DD-PBE0": 4.53, "HISS": 4.59, "HSE06, relaxed": 4.52}}, {"charge": "−1", "starting_structures": "24", "it_is": "a nitride ion", "its_anions": [{"atom": "N", "its_metals_(and_how_many_O_each_has)": "Ga at 1.86 Å (4 O), Ga at 1.89 Å (3 O), Zn at 1.96 Å (3 O), Zn at 2.08 Å (3 O)", "Bader_charge_e": -1.59}], "from_the_chosen_site_Å": 0.52, "film's_change": {"furthest_move": "Zn by 1.30 Å", "move_over_0.5_Å": "1 Zn", "bonds_broken": "1 Zn–O"}, "atoms_within_3.5_Å_xyz": "N 0.00 0.00 0.00; Ga 1.26 0.17 1.35; Ga -0.94 1.54 -0.58; Zn 0.64 -1.01 -1.56; Zn -1.77 -0.64 0.88; O -2.66 0.90 -0.08; O 0.94 -1.30 2.52; O -1.16 -2.03 -1.99; O 0.18 1.23 2.81; O -0.70 3.02 0.51; O -1.08 1.79 -2.40; O 1.40 0.24 -2.92; O 2.50 1.51 1.70", "its_own_atoms'_wavenumbers_cm⁻¹": [739, 607, 441], "formation_energy_eV": {"r²SCAN": 3.43, "HSE06": 3.13, "DD-PBE0": 2.64, "HISS": 2.94, "HSE06, relaxed": 3.11}, "of_which_the_images'_correction_in_r²SCAN_eV": 0.13, "to_add_for_a_free_energy_eV": {"against": "1 bar of N₂ and 0.2 bar of O₂", "100 °C": -0.04}}], "between_the_charges'_forms_in_r²SCAN_Å": {"+1 and 0": 1.2, "+1 and −1": 1.6, "0 and −1": 0.5}, "levels_from_the_conduction_edge_eV": {"(+1/−1)": {"r²SCAN": -1.69, "HSE06": -1.99, "DD-PBE0": -2.57, "HISS": -2.51, "HSE06, relaxed": -1.99}, "(+1/0)": {"r²SCAN": -2.38, "HSE06": -2.59, "DD-PBE0": -3.25, "HISS": -3.37, "HSE06, relaxed": -2.58}, "(0/−1)": {"r²SCAN": -1.0, "HSE06": -1.39, "DD-PBE0": -1.89, "HISS": -1.65, "HSE06, relaxed": -1.41}}, "those_levels_over_the_valence_edge_eV": {"(+1/−1)": {"r²SCAN": 0.16, "HSE06": 1.09, "DD-PBE0": 1.78, "HISS": 1.47, "HSE06, relaxed": 1.12}, "(+1/0)": {"r²SCAN": -0.53, "HSE06": 0.49, "DD-PBE0": 1.1, "HISS": 0.61, "HSE06, relaxed": 0.54}, "(0/−1)": {"r²SCAN": 0.85, "HSE06": 1.69, "DD-PBE0": 2.46, "HISS": 2.33, "HSE06, relaxed": 1.7}}, "correlation_energy_U,_the_second_electron's_level_less_the_first's_eV": {"r²SCAN": 1.38, "HSE06": 1.2, "DD-PBE0": 1.36, "HISS": 1.72, "HSE06, relaxed": 1.16}, "stablest_of_these_charges_at_the_conduction_edge,_before_any_hop": {"r²SCAN": "−1", "HSE06": "−1", "DD-PBE0": "−1", "HISS": "−1", "HSE06, relaxed": "−1"}, "those_methods_agree_on_it": true, "formation_energy_of_this_site's_bare_vacancy,_before_any_settling_elsewhere,_by_charge_eV": {"+2": {"r²SCAN": 5.66, "HSE06": 6.18, "DD-PBE0": 7.33, "HISS": 7.35, "HSE06, relaxed": 6.2}, "0": {"r²SCAN": 4.32, "HSE06": 4.2, "DD-PBE0": 4.3, "HISS": 4.58, "HSE06, relaxed": 4.19}}, "energy_of_filling_it_from_½N₂,_with_electrons_at_the_conduction_edge_eV": {"from charge 0 to −1": {"r²SCAN": -0.88, "HSE06": -1.06, "DD-PBE0": -1.66, "HISS": -1.64, "HSE06, relaxed": -1.08}, "from charge +2 to −1": {"r²SCAN": -2.23, "HSE06": -3.05, "DD-PBE0": -4.69, "HISS": -4.42, "HSE06, relaxed": -3.09}}, "notes": ["In r²SCAN the level (+1/0) is under the valence edge, so that charge's holes would rather be in the band."], "note_on_the_runs": "A run of rough relaxations has up to four, with the time of all and the steps of the longest.", "run_times": ["rough r²SCAN relaxations of a search, in our DFT code, 33 runs (162 atoms): 79 to 1,639 s each on 4 vCPUs (AMD EPYC, Intel Xeon).", "relaxations with a learned potential, and not DFT, 2 runs (162 atoms): 3 to 4 s each on one shared H100.", "r²SCAN relaxation and single point, in our DFT code, 3 runs (162 atoms): 162 to 316 s each on 8 vCPUs (AMD EPYC).", "single points in HSE06, DD-PBE0, HISS, with the search for lower states, in our DFT code, 3 runs (162 atoms): 37 to 86 s each on one H100.", "HSE06 relaxation and single point, in our DFT code, 3 runs (162 atoms): 20 to 39 s each on one H100.", "r²SCAN force constants by finite differences, in our DFT code, 3 runs (162 atoms): 176 to 582 s each on 8 vCPUs (AMD EPYC, Intel Xeon).", "the molecule N₂ in each method, with its modes, in our DFT code (2 atoms): 127 s on 8 vCPUs (AMD EPYC).", "the molecule O₂ in each method, in our DFT code (2 atoms): 79 s on one H200.", "rough r²SCAN relaxations of a search, in our DFT code (162 atoms): 8 s on one H200.", "r²SCAN relaxation and single point, in our DFT code (162 atoms): 11 s on one H200.", "single points in HSE06, DD-PBE0, HISS, with the search for lower states, in our DFT code (162 atoms): 34 s on one H200.", "HSE06 relaxation and single point, in our DFT code (162 atoms): 17 s on one H200.", "single points in r²SCAN, HSE06, DD-PBE0, HISS, with the search for lower states, in our DFT code (162 atoms): 113 s on one H200.", "single points in HSE06, with the search for lower states, in our DFT code (162 atoms): 30 s on one H200."]}